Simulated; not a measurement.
{"formula": "LaScSb", "space_group": "I4/mmm", "property": "surface energy and work function", "of": {"face": "(0 0 1)", "termination": "La, with Sb at 0.93 Å beneath it as cut"}, "method": {"name": "r²SCAN+rVV10 on a slab", "program": "dft", "known_error": "In our r²SCAN tests on four faces of Fe and Ni, work functions were 0.25 to 1.0 eV too low, and Fe's mean surface energy matched measurement; other magnets' are untested."}, "notes": ["The slab was started in the crystal's magnetic order, and no other was tried at the face.", "The surface stress is rough: in our test on one face of a metal, it went from 0.8 to 1.9 N/m with the mesh and the thickness.", "The moments are sizes, for each element's outermost atoms, however deep those lie. Each is within a sphere whose radius is about 0.4 of its atom's shortest bond, so a change in that bond at the face changes the value by that alone.", "The cut breaks 19.9 La–La (4.04 Å) and 10.0 La–Sb (3.44 Å) bonds per nm², for the two new faces together.", "The slab is bare and stoichiometric. A learned potential (PET-OMat) chose its cut and starting positions, from which r²SCAN+rVV10 relaxed it. A reconstruction may have been missed, and no other thickness was tried.", "The values leave out spin–orbit coupling.", "The remaining notes are on the crystal's structure and ground state.", "r²SCAN+rVV10 can give a metal moments that are too large, or that the real one lacks, and can choose the wrong order."], "caution": "The crystal's structure or ground state is in some doubt; see the notes after the results.", "values": {"surface_energy_J_per_m2": 0.81, "work_function_eV": 2.34, "tensile_surface_stress_averaged_over_directions_N_per_m": 0.0, "outer_atoms_move_out_from_slab_middle_A": {"La": -0.2}, "moment_within_spheres_of_topmost_atoms_μB": {"La": 0.24, "Sc": 0.67}, "their_moment_within_spheres_in_the_crystal_μB": {"La": 0.33, "Sc": 0.66}}, "structure": {"cell": {"a": 4.483, "c": 17.101}, "sites": [["La", "4e", 0, 0, 0.1767], ["Sc", "4c", 0, 0.5, 0], ["Sb", "4e", 0, 0, 0.3778]], "relaxed_in": "r²SCAN+rVV10", "starting_structure": "a calculated one from the Materials Project", "slab": {"atoms": 12, "thickness_A": 17.1, "surface_cell": {"a": 4.48, "b": 4.48, "gamma": 90.0}}}, "ground_state": {"method": "r²SCAN+rVV10", "program": "dft", "energy_above_hull_meV_per_atom": 0, "magnetic_order": "ferromagnetic"}, "notes_on_the_results": {"notes": ["The remaining notes are on the crystal's structure and ground state.", "Learned potentials relaxed some other structures of this formula and put them higher, and DFT didn't calculate them, so one may still be lower.", "Spin–orbit coupling takes the ground state's density of states at the Fermi level from 0.70 to 1.00 per eV per atom. So large a change may come from a sharp peak, and is then unreliable."]}, "run_times": {"this_property": ["The learned potential PET-OMat, first guess at the structure, which DFT may not use (6 atoms): 9 s on 4 vCPUs (Intel Xeon).", "The learned potential PET-OMat, screening and relaxations of candidate slabs, 3 runs (at most 96 atoms): from 29 s (1 face) to 2.7 min (12 faces) on 16 vCPUs, summing to 3.9 min.", "r²SCAN+rVV10 relaxation in a fixed cell, 6 runs (spin-polarised, cell with vacuum): from 42 s (12 atoms, 81 k-points, 5 steps) to 14 min (36 atoms, 18 k-points, 8 steps) on 16 vCPUs (AMD EPYC), summing to 42 min.", "r²SCAN+rVV10 single point, 9 runs (spin-polarised): from 29 s (12 atoms, 169 k-points, cell with vacuum) to 5.5 min (18 atoms, 78 k-points, cell with vacuum) on 16 vCPUs (AMD EPYC), summing to 21 min.", "r²SCAN+rVV10 single point, 2 runs (spin-polarised, cell with vacuum): 7.0 min (36 atoms, 52 k-points) and 9.2 min (18 atoms, 65 k-points) on 16 vCPUs (AMD EPYC).", "Together these used 22 vCPU-hours.", "These runs were for 6 cuts of its faces together."]}}